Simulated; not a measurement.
{"property": "XPS core-level shifts at a defect", "host": "Hf₀.₅Zr₀.₅O₂ in hafnia's polar orthorhombic form, with Hf and Zr in alternate (001) planes", "formula": "HfZrO4", "space_group": "Pc", "defect": "C on a site of O next to F on a site of O", "symbol": "C_O–F_O(-1)", "charge": -1, "series": ["Core-level shifts of C in Hf₀.₅Zr₀.₅O₂ in hafnia's polar orthorhombic form, with Hf and Zr in alternate (001) planes", "Core-level shifts of F in Hf₀.₅Zr₀.₅O₂ in hafnia's polar orthorhombic form, with Hf and Zr in alternate (001) planes", "Core-level shifts of the host's atoms around a guest on a site of O next to F on a site of O in Hf₀.₅Zr₀.₅O₂ in hafnia's polar orthorhombic form, with Hf and Zr in alternate (001) planes"], "method": "Every value is calculated by DFT, and not measured, in the plane-wave PAW program VASP 6.6.1. The cell has 144 sites, on a lattice from r²SCAN in our DFT code, with one mean-value k-point, a cutoff of 410 eV and the PAW files C, F, Hf_sv_GW, O and Zr_sv. The start is the lowest state of this charge in an earlier search of many sites, shapes and spins, in r²SCAN and HSE06. Its relaxation is in the meta-GGA r²SCAN, as a closed shell. That state's bonds, charges and core levels are used to choose at most three atoms, within 5.5 Å of the defect. On that structure, r²SCAN, the screened hybrid HSE06 and the GGA PBEsol give each one's binding energy as the difference of two total energies (ΔSCF), without and with a whole core hole. Its electron leaves the cell, the valence electrons relax, and the atoms and the other core electrons are held. The hole has no spin, and there is no spin–orbit coupling. Such an energy holds a constant of the PAW file, so only its shift is given, from a reference in the same supercell. Our own code aligns each cell with the perfect one by its far atoms' core levels, and takes out the potential of a charged defect's images, as Kumagai and Oba's point charges (Phys. Rev. B 89, 195205) in the crystal's calculated static permittivity. Bader charges are from critic2, with the smooth valence density summed in the whole density's basins, so they can differ from all-electron ones. The warm-ups start from neutral atoms' density, which in a charged cell draws a harmless warning from VASP's mixer (BRMIX).", "definitions": "A positive shift is to a higher binding energy. It's that between two peaks of one sample, with one Fermi level, in the limit of few defects. A defect that moves the Fermi level also moves all the peaks together, which isn't counted. A charged defect's own potential is counted, with no screening by free carriers or by a nearby defect of the other sign. The initial-state part is from the Kohn–Sham core level in the ground state, and the screening part is the rest, which is negative where the electrons screen the hole better than at the reference. The final state is the one that an SCF with a closed shell reached, and there are no satellites, widths or intensities. Few atoms lie beside a dilute defect, so a shift doesn't show that its peak could be seen. A small v is a vacancy.", "lab_check": "This method missed its lab check, whose mark was a mean miss of 25%. On 36 shifts of a host's atom with one or two known bonds changed, r²SCAN's mean miss was 0.63 eV, or 56% of the measured shifts' mean size (59% in HSE06 and 52% in PBEsol). Of the 34 that were measured at 0.3 eV or more, it gave 33 the right sign and 1 almost no shift, but it gave the smaller shift of Si–H in silicon the wrong sign. All are lines of O, C, Si, Ge or As, so no metal's line was checked, and none was measured at a lone defect in a bulk crystal. They are of the same bond at a surface, at an interface or in a film, where its strain, screening and charge differ. Our shift was too large in 13 of the 14 where our defect was charged (mostly O–H), and too small in 15 of the 22 where it was neutral. On 6 shifts between two forms of a guest, mostly in heavily doped or implanted samples, r²SCAN's mean miss was 2.55 eV (89%), with every sign right. Most of that miss is from two shifts in SiO₂ between forms of opposite charge, which it made about 2.5 times too large.", "known_error": "In our tests in r²SCAN, a cell about twice as large moved 35 shifts at 16 charged defects by a mean 0.02 eV (1.5% of their mean size) and at most 0.08, and 12 shifts at 6 neutral ones by a mean 0.04 eV (6%) and at most 0.15, at a deep defect in silicon. A cutoff of 600 eV with harder PAW files for the light elements moved 20 shifts by a mean 0.01 eV (0.7%). Like atoms' core levels in the perfect cells differ by up to 0.04 eV, and mostly by under 0.01, so a shift of under 0.1 eV means little. Searching 61 defects again, with three times the random moves, found a lower state at 7 of their 183 stable charges (4%).", "notes": ["In our tests on a few gas molecules, this PAW file for Hf, with its frozen core, made Hf 4f shifts from the HfO₂ molecule's line about 0.3 eV (19%) larger than all-electron ΔSCF's in PySCF."], "lines": [{"line": "C 1s", "atom": "C1", "which": "the defect's own C", "neighbours_in_r²SCAN": "2 Zr at 2.10 to 2.15 Å, 2 Hf at 2.11 to 2.15 Å, 1 F at 2.59 Å and 2 O at 2.64 to 2.66 Å", "Bader_charge_in_r²SCAN_e": -1.78, "against": "the line of C_O(-2) in the same crystal", "shift_eV": {"r²SCAN": 0.25, "HSE06": 0.26, "PBEsol": 0.23}, "agreement_between_methods": "The three methods agree on the sign. They span 0.03 eV, or 12% of their mean size.", "parts_in_r²SCAN_eV": {"initial_state": 0.23, "screening": 0.02}, "alignment_and_images_included_in_r²SCAN_eV": 0.14, "reference_sites_in_r²SCAN": [{"neighbours": "2 Hf at 2.09 to 2.15 Å, 2 Zr at 2.10 to 2.13 Å and 3 O at 2.63 to 2.64 Å", "Bader_charge_e": -1.77}]}, {"line": "F 1s", "atom": "F2", "which": "the defect's own F", "neighbours_in_r²SCAN": "2 Zr at 2.09 to 2.37 Å, 1 Hf at 2.27 Å, 1 C at 2.59 Å and 3 O at 2.66 to 2.69 Å", "Bader_charge_in_r²SCAN_e": -0.81, "against": "the line of F_O(+1) in the same crystal", "shift_eV": {"r²SCAN": -0.61, "HSE06": -0.63, "PBEsol": -0.57}, "agreement_between_methods": "The three methods agree on the sign. They span 0.06 eV, or 10% of their mean size.", "parts_in_r²SCAN_eV": {"initial_state": -0.5, "screening": -0.11}, "alignment_and_images_included_in_r²SCAN_eV": -0.26, "reference_sites_in_r²SCAN": [{"neighbours": "2 Hf at 2.14 to 2.28 Å, 1 Zr at 2.32 Å and 5 O at 2.49 to 2.73 Å", "Bader_charge_e": -0.81}]}, {"line": "Hf 4f", "atom": "Hf6", "which": "the Hf whose bonds the defect changes most, or one of several such, which is on or near a site of its own, 2.1 Å from the nearest part of the defect", "neighbours_in_r²SCAN": "5 O at 2.08 to 2.20 Å, 1 C at 2.15 Å and 1 F at 2.27 Å", "Bader_charge_in_r²SCAN_e": 2.53, "against": "the line of Hf in the perfect crystal", "shift_eV": {"r²SCAN": -0.83, "HSE06": -0.85, "PBEsol": -0.74}, "agreement_between_methods": "The three methods agree on the sign. They span 0.11 eV, or 14% of their mean size.", "parts_in_r²SCAN_eV": {"initial_state": -0.56, "screening": -0.27}, "alignment_and_images_included_in_r²SCAN_eV": -0.12, "reference_sites_in_r²SCAN": [{"neighbours": "7 O at 2.04 to 2.25 Å", "Bader_charge_e": 2.66}]}], "structure_in_r²SCAN": {"shape": "One C lies on a 4-fold site of O, with 2 Zr at 2.10 to 2.15 Å, 2 Hf at 2.11 to 2.15 Å, 1 F at 2.59 Å and 2 O at 2.64 to 2.66 Å. One F lies on a 3-fold site of O, with 2 Zr at 2.09 to 2.37 Å, 1 Hf at 2.27 Å, 1 C at 2.59 Å and 3 O at 2.66 to 2.69 Å. Those two atoms are 2.59 Å apart. The site of O that holds C is of kind 1 of 4, which has 2 Hf at 2.12 to 2.24 Å and 2 Zr at 2.15 to 2.26 Å in the perfect crystal. The site of O that holds F is of kind 4 of 4, which has 2 Zr at 2.03 to 2.16 Å and 1 Hf at 2.13 Å in the perfect crystal.", "largest_force_eV_per_Å": 0.02, "triplet_above_the_closed_shell_at_this_structure_and_k_point_eV": 3.23, "nearest_and_most_shifted_atoms": {"columns": "atom, x, y and z (Å from the defect's middle), Bader charge (e), and initial-state shift (eV; C 1s, F 1s, Hf 4f, O 1s and Zr 3d) from its own site in the perfect crystal, or for one of the defect's own atoms from its reference", "rows": ["C1 0.360 1.220 -0.237 -1.78 +0.23", "F2 -0.360 -1.220 0.237 -0.81 -0.50", "Zr3 -1.259 -2.913 1.068 +2.68 +0.12", "Zr4 1.505 0.007 1.032 +2.47 -0.98", "Hf5 1.747 2.221 -1.481 +2.52 -0.71", "Hf6 -0.821 0.045 -1.590 +2.53 -0.56", "Zr7 -1.125 2.202 0.964 +2.51 -0.85", "O8 0.218 1.308 2.401 -1.33 -0.26", "O9 0.212 1.299 -2.891 -1.33 -0.09", "O10 -2.951 -1.824 0.328 -1.32 -0.08", "O11 0.374 -3.755 -0.250 -1.34 -0.07", "O12 2.273 -1.759 0.237 -1.33 -0.23", "O13 -2.332 0.828 -0.291 -1.34 -0.24", "O14 3.121 0.955 -0.241 -1.33 -0.16", "O15 0.823 -1.130 2.790 -1.33 -0.16", "O16 0.834 -1.136 -2.312 -1.32 -0.17", "O17 -1.752 -1.768 -2.207 -1.33 -0.27", "O18 -0.341 4.036 0.334 -1.33 -0.27", "O19 -1.744 3.292 2.890 -1.32 -0.34"]}, "references": {"C_O(-2)": "One C lies on a 4-fold site of O, with 2 Hf at 2.09 to 2.15 Å, 2 Zr at 2.10 to 2.13 Å and 3 O at 2.63 to 2.64 Å. The site of O that holds C is of kind 1 of 4, which has 2 Hf at 2.12 to 2.24 Å and 2 Zr at 2.15 to 2.26 Å in the perfect crystal.", "F_O(+1)": "One F lies on a 3-fold site of O, with 2 Hf at 2.14 to 2.28 Å, 1 Zr at 2.32 Å and 5 O at 2.49 to 2.73 Å. The site of O that holds F is of kind 3 of 4, which has 2 Hf at 2.04 to 2.13 Å and 1 Zr at 2.17 Å in the perfect crystal."}, "primitive_cell_Å": ["0.0000 5.0511 0.0000", "-0.0077 0.0000 5.0781", "5.2654 0.0000 -0.0080"], "supercell_matrix": [[-2, 1, -1], [1, -2, -1], [-1, -2, 1]], "nearest_image_Å": 12.5}, "run_times": ["r²SCAN relaxation in VASP, with core levels and a triplet's single point, 3 runs (144 atoms): 749 to 993 s each on 16 vCPUs (AMD EPYC, Intel Xeon).", "r²SCAN relaxation of the perfect cell in VASP, with core levels (144 atoms): 748 s on 16 vCPUs (AMD EPYC).", "r²SCAN single point in VASP, and its Bader charges in critic2, 4 runs (144 atoms): 203 to 341 s each on 16 vCPUs (AMD EPYC, Intel Xeon).", "r²SCAN single points without a core hole and with each, in VASP, from a semilocal warm-up, 5 runs (144 atoms): 438 to 1,071 s each on 16 vCPUs (AMD EPYC, Intel Xeon).", "HSE06 single point without a core hole, in VASP, from a semilocal warm-up, 4 runs (144 atoms): 1,034 to 1,953 s each on 16 vCPUs (AMD EPYC, Intel Xeon).", "HSE06 single point with a core hole, in VASP, from a semilocal warm-up, 10 runs (144 atoms): 953 to 1,742 s each on 16 vCPUs (AMD EPYC, Intel Xeon).", "PBEsol single points without a core hole and with each, in VASP, from a semilocal warm-up, 5 runs (144 atoms): 162 to 502 s each on 16 vCPUs (AMD EPYC, Intel Xeon).", "PBEsol single point without a core hole, in VASP, from a semilocal warm-up (144 atoms): 122 s on 16 vCPUs (AMD EPYC)."]}